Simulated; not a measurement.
{"formula": "Sr10FeRu4O20", "space_group": "I4/m", "property": "electric field gradients and quadrupole couplings", "method": {"name": "r²SCAN+U (U = 2.5 eV on Fe)", "program": "dft", "known_error": "In our tests on 74 crystals, none a known magnet or with a U, 83 quadrupole couplings lay typically 10% from the measured ones, but small ones can be far off, and in four salts with nearly degenerate d orbitals Fe's Mössbauer splittings were mostly 1.6 to 3 times too large."}, "notes": ["The gradients are for atoms at rest. Vzz is the tensor's principal value of largest size. A coupling is the size of eQVzz/h, for the isotope's tabulated quadrupole moment Q (Stone, IAEA, INDC(NDS)-0833, 2021). A site's number counts its element's sites in the structure's order.", "The gradients are those of the magnetic state, whose order, uneven filling of the orbitals or slight distortion can give a site a gradient or an asymmetry that the structure's symmetry forbids. Where it makes a site's atoms differ, the largest is given. An NQR line leaves out the hyperfine field of that order, which would split it.", "The remaining notes are on the crystal's structure and ground state.", "r²SCAN+U can choose the wrong magnetic order, or give one to a crystal that really has none."], "caution": "Some of these results are doubtful; see the notes after them.", "structure": {"cell": {"a": 8.734, "c": 12.608}, "sites": [["Sr", "4e", 0, 0, 0.3545], ["Sr", "16i", 0.0991, 0.2964, 0.145], ["Fe", "2a", 0, 0, 0], ["Ru", "8h", 0.1988, 0.5999, 0], ["O", "4c", 0, 0.5, 0], ["O", "4e", 0, 0, 0.1612], ["O", "8h", 0.1, 0.7963, 0], ["O", "8h", 0.2996, 0.399, 0], ["O", "16i", 0.1011, 0.2988, 0.3391]], "relaxed_in": "r²SCAN+U (U = 2.5 eV on Fe)", "starting_structure": "a guess, made by putting other elements into another crystal's structure, and relaxing or resizing it with learned potentials"}, "values": {"sites": {"Sr1": {"Vzz_1e21_V_per_m2": -4.58, "asymmetry": 0.0, "isotope": "87Sr", "quadrupole_coupling_size_MHz": 33.8, "highest_NQR_line_MHz": 5.63}, "Sr2": {"Vzz_1e21_V_per_m2": -3.61, "asymmetry": 0.15, "isotope": "87Sr", "quadrupole_coupling_size_MHz": 26.7, "highest_NQR_line_MHz": 4.43}, "Fe": {"Vzz_1e21_V_per_m2": -3.26, "asymmetry": 0.0}, "Ru": {"Vzz_1e21_V_per_m2": 3.86, "asymmetry": 0.59, "isotope": "101Ru", "quadrupole_coupling_size_MHz": 42.9, "highest_NQR_line_MHz": 12.1}, "O1": {"Vzz_1e21_V_per_m2": 9.31, "asymmetry": 0.13, "Vzz_axis": "at right angles to c (towards a neighbouring Ru)", "isotope": "17O", "quadrupole_coupling_size_MHz": 5.76, "highest_NQR_line_MHz": 1.72}, "O2": {"Vzz_1e21_V_per_m2": 1.32, "asymmetry": 0.0, "Vzz_axis": "along c (towards a neighbouring Fe)", "isotope": "17O", "quadrupole_coupling_size_MHz": 0.82, "highest_NQR_line_MHz": 0.246}, "O3": {"Vzz_1e21_V_per_m2": 8.43, "asymmetry": 0.02, "Vzz_axis": "at right angles to c (along its bonds to Fe and Ru)", "isotope": "17O", "quadrupole_coupling_size_MHz": 5.22, "highest_NQR_line_MHz": 1.57}, "O4": {"Vzz_1e21_V_per_m2": 9.2, "asymmetry": 0.08, "Vzz_axis": "at right angles to c (towards a neighbouring Ru)", "isotope": "17O", "quadrupole_coupling_size_MHz": 5.7, "highest_NQR_line_MHz": 1.71}, "O5": {"Vzz_1e21_V_per_m2": 6.04, "asymmetry": 0.27, "Vzz_axis": "along c (towards a neighbouring Ru)", "isotope": "17O", "quadrupole_coupling_size_MHz": 3.74, "highest_NQR_line_MHz": 1.11}}}, "ground_state": {"method": "r²SCAN+U", "program": "dft", "energy_above_hull_meV_per_atom": 0, "magnetic_order": "ferromagnetic", "kind_of_order_is_decided_in_this_method": false}, "notes_on_the_results": {"notes": ["By Löwdin's projections, O1's p orbital along the axis of Vzz holds 1.49 electrons, and the two across it 1.72 each on average; O3's p orbital along the axis of Vzz holds 1.54 electrons, and the two across it 1.73 each on average; O4's p orbital along the axis of Vzz holds 1.50 electrons, and the two across it 1.72 each on average. These counts move charge from anions to cations, so they compare only between sites with like neighbours, and to about 0.03 electron. In our tests such counts followed large changes of a gradient, but not always those of about 10%.", "At Sr1, Sr2, Fe and Ru, a coarser mesh of k-points may change the gradient by up to a quarter, or by 0.04 × 10²¹ V/m² where it is small.", "The remaining notes are on the crystal's structure and ground state.", "The magnetic order is undecided, since the lowest states are too close to rank with confidence.", "The electrons with a U may settle in several states, and this is the lowest that a search found in this cell.", "The crystal comes out as a metal with its U, which suits insulators: a U favours moments, and an order of charges or orbitals that would open a gap can be missed.", "The ground state leaves out spin–orbit coupling, which is strong on Ru, and can change or remove the moments, and with them the order and any gap."]}, "run_times": {"this_property": ["r²SCAN+U single point with electric field gradients, 2 runs (35 atoms, spin-polarised): 66 s (5×5×5 k-mesh) and 75 s (200 k-points) on 16 vCPUs (AMD EPYC).", "r²SCAN+U single point (35 atoms, 200 k-points, spin-polarised): 1.9 min on 16 vCPUs (AMD EPYC).", "Together these used 67 vCPU-minutes."]}}